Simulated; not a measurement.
{"formula": "Zn2SiO4", "space_group": "Imma", "property": "quasiparticle band gap", "method": {"name": "G₀W₀ from r²SCAN with the DFT code's correction for the incomplete basis and the self-energy's off-diagonal terms, without phonons or spin–orbit coupling, but for the values that name the coupling", "program": "The DFT code, with the basis correction and the off-diagonal terms from", "known_error": "In our tests on 8 compounds of Zn, G₀W₀ from r²SCAN with the basis correction and the self-energy's diagonal alone missed 4 measured band gaps by 0.3 eV on average (by 11% in the median) and by 0.6 at worst, and was too wide in 3 and too narrow in 1. It lay from 0.13 eV below to 1.20 eV above the 4 measured optical gaps, which excitons can lower, and differed from them by 18% in the median. Spin–orbit coupling was included in those tests. This record also has the off-diagonal terms, which usually narrow the gaps of Zn's oxides. With them and with spin–orbit coupling, in 3 compounds of Zn, G₀W₀ from r²SCAN missed 3 measured band gaps by 0.2 eV on average (by 9% in the median) and by 0.3 at worst, and was too wide in 2 and too narrow in 1."}, "notes": ["For the gap with spin–orbit coupling, each band edge is moved as the coupling moves it in r²SCAN.", "Excitons absorb light below this gap: by some tens of meV in a covalent semiconductor, by up to several tenths of an eV in an oxide, and by 1 to 4 eV where molecular ions or separate groups, such as NO₂⁻ or VO₄³⁻, hold them.", "Coordinates of k are in the reciprocal axes of the conventional cell.", "The remaining notes are on the crystal's structure and ground state.", "A real form can lie above another if it is made at high pressure or temperature. DFT can also misrank two forms, as r²SCAN puts rutile above anatase, and hcp Co above bcc."], "caution": "The crystal's structure or ground state is in some doubt; see the notes after the results.", "structure": {"cell": {"a": 5.736, "b": 11.498, "c": 8.389}, "sites": [["Zn", "4a", 0, 0, 0], ["Zn", "4e", 0, 0.25, 0.0303], ["Zn", "8g", 0.25, 0.6258, 0.25], ["Si", "8h", 0, 0.1208, 0.3828], ["O", "4e", 0, 0.25, 0.285], ["O", "4e", 0, 0.25, 0.7852], ["O", "8h", 0, 0.012, 0.2571], ["O", "16j", 0.2367, 0.123, 0.4916]], "relaxed_in": "r²SCAN", "starting_structure": "a measured one from the Crystallography Open Database"}, "values": {"band_gap_eV": 5.15, "gap_type": "indirect", "valence_top_at": "zone-boundary point k = (0, 1, 0)", "conduction_bottom_at": "Γ", "least_direct_gap_eV": 5.33, "least_direct_gap_at": "Γ", "numerical_error_eV": 0.25, "quasiparticle_weight_at_valence_top": 0.79, "quasiparticle_weight_at_conduction_bottom": 0.85, "gap_between_the_same_states_in_r²SCAN_eV": 2.98, "gap_between_the_same_states_with_bare_exchange_eV": null, "band_gap_with_spin_orbit_eV": 5.15, "least_direct_gap_with_spin_orbit_eV": 5.32}, "measured": ["Measured on Zn2SiO4 (willemite, R-3): band gap 5.4 eV."], "ground_state": {"method": "r²SCAN", "program": "dft", "energy_above_hull_meV_per_atom": 83, "band_gap_eV": 2.98, "magnetic_order": "none"}, "notes_on_the_results": {"notes": ["On 27 k-points, with the screening and the empty bands cut off at 100 eV, G₀W₀'s gap is an unconverged 4.73 eV between the two states that form the edges with the basis correction, but before the bands mix. Extrapolating the mesh, from 12 and 27 points, changes that by −0.01 eV. The DFT code's own correction for the incomplete basis, taken from two further runs on that finer mesh, one without it and one with it and with the program's own choice of bands and screening cutoff, changes it by +0.54 eV. The self-energy's off-diagonal terms, which let the bands mix, are from one more run on that mesh, and change the gap by −0.11 eV. An edge lies between the mesh's points, where the correction is interpolated. The numerical error is about ±0.25 eV, mostly from the basis. The basis's share of that error isn't measured for this crystal, but is taken as 40% of the correction, and at least 0.25 eV. That of the mixing isn't estimated, and is left out.", "An edge lies at a k-point that only the coarser mesh has, so the gap with bare exchange isn't given.", "Where r²SCAN mixes Zn's filled 3d levels into the valence top, the off-diagonal terms can undo part of that and raise the top, though no second code has checked by how much.", "The weights Z, the gaps between the same states and any remark on the bands' order are for the states before they mix.", "The compact d levels of Zn converge very slowly with the basis in GW, so where they form a band edge, the gap rests on the DFT code's correction for that basis, and may be off by a few tenths of an eV. Its accuracy isn't established for Zn, where the error may be larger.", "Spin–orbit coupling changes r²SCAN's gap by under 0.02 eV.", "The quasiparticle equation is linearised, but for the off-diagonal terms' effect, which is the difference between its roots with and without them. The weights Z are from the runs without the basis correction.", "The DFT code gives the quasiparticle levels and their correction for the basis, and our own scripts extrapolate them in k-points and interpolate them onto a denser mesh of k-points.", "The remaining notes are on the crystal's structure and ground state.", "The crystal lies 83 meV per atom above another structure of this formula, a measured one (COD 9007627) in space group R-3."]}, "run_times": {"this_property": ["G₀W₀@r²SCAN quasiparticle energies with their ground state (28 atoms, 12 k-points, 732 bands, 100 eV screening cutoff): 33 s on 4 vCPUs (Intel Xeon).", "G₀W₀@r²SCAN quasiparticle energies with their ground state (28 atoms, 3×3×3 k-mesh, 732 bands, 100 eV screening cutoff): 16 s on 16 vCPUs (Intel Xeon).", "r²SCAN single point with band energies (28 atoms, 32 k-points, bands at 9 k-points): 11 s on 4 vCPUs (Intel Xeon).", "G₀W₀@r²SCAN quasiparticle energies without the basis correction, with their ground state (28 atoms, 3×3×3 k-mesh, 732 bands, 100 eV screening cutoff): 4.4 min on 4 vCPUs (Intel Xeon).", "G₀W₀@r²SCAN quasiparticle energies with the basis correction, with their ground state (28 atoms, 3×3×3 k-mesh, 485 bands, 100 eV screening cutoff): 3.3 min on 4 vCPUs (Intel Xeon).", "G₀W₀@r²SCAN quasiparticle energies with the basis correction and off-diagonal terms, with their ground state (28 atoms, 3×3×3 k-mesh, 485 bands, 100 eV screening cutoff): 2.2 min on 4 vCPUs (Intel Xeon).", "r²SCAN+SOC single point with band energies (28 atoms, 32 k-points, with a search for the band edges over many further k-points): 38 s on 16 vCPUs (Intel Xeon).", "Together these used 57 vCPU-minutes."]}}